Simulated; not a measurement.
{"formula": "CeSc3Ru3", "space_group": "R3m", "property": "plasma frequency and Fermi velocity", "method": {"name": "r²SCAN", "program": "The DFT code and BoltzTraP2 26.3.1", "known_error": "In our tests on 28 metals, its plasma frequencies missed the measured ones by 13% in the median and were mostly too high, most of all in the magnets Fe and FeSn, at 1.7 and 2.6 times the measured."}, "notes": ["BoltzTraP2 interpolated the bands from 189 irreducible k-points. The sums over the Fermi surface are at 300 K, without spin–orbit coupling. The plasma frequency is Drude's, unscreened. All electrons are taken to have one mean free path λ, which isn't calculated. Correlations that make electrons heavier are left out.", "Where Ce's 4f states lie at the Fermi level, their correlation can make the real velocity and plasma frequency far lower.", "The remaining notes are on the crystal's structure and ground state.", "r²SCAN leaves the 4f electron of trivalent Ce at the Fermi level, which can make an insulator a metal. A partly filled 4f shell has several states in r²SCAN, and a calculation can end in one that is up to 0.1 eV per atom above the lowest."], "values": {"plasma_frequency_eV": 3.04, "rms_fermi_velocity_1e5_m_per_s": 3.77, "resistivity_times_mean_free_path_1e-16_ohm_m2": 21.4, "lowest_plasma_frequency_eV": 2.77, "highest_plasma_frequency_eV": 3.16, "resistivity_times_mean_free_path_along_best_axis_1e-16_ohm_m2": 19.9, "resistivity_times_mean_free_path_along_worst_axis_1e-16_ohm_m2": 24.9}, "structure": {"cell": {"a": 9.025, "c": 5.651}, "sites": [["Ce", "3a", 0, 0, 0], ["Sc", "9b", 0.1374, 0.8626, 0.4637], ["Ru", "9b", 0.1599, 0.8401, 0.9467]], "relaxed_in": "r²SCAN", "starting_structure": "a calculated one from the Alexandria database"}, "ground_state": {"method": "r²SCAN", "program": "dft", "energy_above_hull_meV_per_atom": 4, "magnetic_order": "none"}, "notes_on_the_results": {"notes": ["The plasma frequency is 3.16 eV in the ab plane and 2.77 along c, with a root mean square of 3.04. On their own k-mesh, these sums have 0.47 states per eV and atom at the Fermi level.", "The resistivity times λ is 19.9 × 10⁻¹⁶ Ω m² in the ab plane and 24.9 along c, with a harmonic mean of 21.4."]}, "run_times": {"this_property": ["r²SCAN single point with band energies, 2 runs (7 atoms, 7×7×7 k-mesh): 22 s (bands at 73 k-points) and 28 s (bands at 189 k-points) on 4 vCPUs (Intel Xeon).", "r²SCAN single point with band energies (7 atoms, 7×7×7 k-mesh, bands at 320 k-points): 25 s on 16 vCPUs (Intel Xeon).", "BoltzTraP2, band interpolation and Boltzmann transport, 2 runs (7 atoms, 6 bands): 4 s (73 irreducible k-points) and 6 s (189 irreducible k-points) on 4 vCPUs (AMD EPYC).", "Together these used 11 vCPU-minutes."]}}